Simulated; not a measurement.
{"step": "CH3C(C)(CH3)NH2* → CH3C(C)CH3* + NH2*", "face": "Ni(111)", "about": "Part of a network of reactions for the thermal atomic layer deposition of Ni on itself. The slab was cut from the crystal at rev-vdW-DF2's lattice (a = 3.497 Å), and is 6.1 Å thick, with its lowest 50% of atoms held. It's a magnet in rev-vdW-DF2, with up to 0.7 μB on an atom, and the learned potentials that proposed its structures take no spin. In rev-vdW-DF2's tests of this slab with Cl, CO and an adatom, a finer k-mesh than the energies' moved an energy of adsorption by up to 0.01 eV (0.8%), a wider cell (where the site was the same) by 0.007 eV (0.4%), and more held layers by 0.01 eV (0.6%), where the percentages are of those energies' mean size. r²SCAN+rVV10 makes the clean slab a stronger magnet than rev-vdW-DF2 does (0.81 μB an atom against 0.65), and can stand apart on it: counted from CH₄ and H₂, it puts a C atom 0.48 eV higher, against at most 0.13 on the pure metals without spin.", "method": "Plane-wave PAW DFT in our DFT code. rev-vdW-DF2 made the structures and vibrations, from starts that learned potentials proposed, and r²SCAN+rVV10, optB88-vdW and RPBE are single points on those structures. optB88-vdW is close kin to rev-vdW-DF2, so their agreement shows little, and RPBE has no dispersion, so it binds large fragments too weakly. A star marks what is adsorbed. Each fragment is alone in its cell on a clean face, where a film that grows is crowded and rough. Energies are electronic, with no zero-point energy unless they say so. The slab is Ni64, with its lowest 32 atoms held, in a cell of 0.85 nm² by 22.5 Å, with a dipole correction. Its k-mesh is 2×2 shifted for structures and 3×3 shifted for energies, which are extrapolated from a Gaussian smearing of 0.2 eV. Each energy had a search for lower electronic states. rev-vdW-DF2's also tested for a magnet, and the other methods have spin only where it found one. Wavenumbers are with the slab held still, so by the reduced mass the stretch of a bond to one of its atoms is too low, by up to about half where that atom is much the lighter. Reactants and products are each at their lowest found, and apart, from runs that aren't among those timed here. Atoms count as bonded within 1.22 times the sum of their covalent radii plus 0.1 Å, and hollows of different stacking aren't told apart.", "search": "The learned potential PET-MAD began 18 scans and 40 guesses with the bonds half made, and refined the lowest, which it also tried at 24 other places. Another learned potential climbed from 32 copies of the lowest tops. DFT tried 4 of the lowest paths, and a lower one may exist. Moves between sites and conformers are taken to be faster than the step. One calculator jumped between all these structures, which is the likely cause of any warning on its trajectory's energy.", "known_errors": ["Against 15 barriers of small molecules on Ru, Rh, Ir and NiAl, derived from measurements (three are those of functionals that match molecular beams, one of them RPBE), the mean absolute error was 0.41 eV (46% of the mean size) in rev-vdW-DF2, 0.50 (55%) in r²SCAN+rVV10, 0.35 (39%) in optB88-vdW and 0.16 (18%) in RPBE. On average rev-vdW-DF2 put the 7 from the gas 0.56 eV (77%) too low, the 5 splittings on the surface 0.29 eV (31%) too low and the 3 recombinations 0.28 eV (22%) too high. In rev-vdW-DF2, 29 differences between them of over 0.2 eV (0.87 on average) were 58% off, and 86% had the right sign. So rev-vdW-DF2 missed our pass mark (0.2 eV and 25%, with differences under 50% off and 85% right in sign). RPBE met it. Trends between faces are barely tested. No measured case had a halogen, a precursor or a large ligand, or was on Mo or a silicide.", "A random 162 steps were searched again on PET-MAD alone, about three times as hard and from another seed. In rev-vdW-DF2 its top was over 0.1 eV lower (about 14% of a typical barrier) in 24, and that much higher in 11. Only 10 of the lower ones were converged saddles that lead to the products, and those were at most 0.5 eV lower.", "As a test of the program alone, VASP made r²SCAN+rVV10 single points on the same structures for 1099 steps of smaller fragments without spin. Its barriers differed from our DFT code's by a mean 0.004 eV (0.6% of their mean size), and by at most 0.03."], "outcome": "The top is a saddle that was converged on DFT's forces, with a negative curvature along its mode. DFT relaxations from its two sides gave the structures before and after it. Those could stop at 0.05 eV/Å, so either may be a shelf and no true minimum.", "top_above_the_reactants_eV": {"rev-vdW-DF2": 1.05, "r²SCAN+rVV10": 1.13, "optB88-vdW": 1.06, "RPBE": 1.15, "range": "0.10 eV, 9% of their mean size (0.08 eV without RPBE)"}, "reaction_energy_eV": {"rev-vdW-DF2": -0.17, "r²SCAN+rVV10": -0.26, "optB88-vdW": -0.18, "RPBE": -0.16, "range": "0.10 eV, 52% of their mean size (0.09 eV without RPBE)", "signs": "agree"}, "rates": {"about": "By transition-state theory, at kT/h over the highest in free energy of the top and the two sides, with no tunnelling, diffusion or count of equivalent paths. Where two fragments meet, a constant is per site, and is to be multiplied by both coverages. The adsorbate's atoms vibrate harmonically on a rigid slab, with imaginary modes and those under 50 cm⁻¹ raised to that, which understates the entropy of what is loosely bound.", "°C": [200, 300, 400], "forward": {"rev-vdW-DF2_zero_point_change_to_the_top_eV": -0.11, "rev-vdW-DF2_prefactor_over_the_top_at_300_°C_per_s": "1.5e+13", "log10_rate_constant_per_s": {"rev-vdW-DF2": [3.0, 4.9, 6.2], "r²SCAN+rVV10": [2.3, 4.2, 5.6], "optB88-vdW": [2.9, 4.8, 6.1], "RPBE": [2.0, 4.0, 5.4], "range": [1.0, 0.9, 0.8], "range_without_RPBE": [0.7, 0.7, 0.6]}}, "backward": {"rev-vdW-DF2_zero_point_change_to_the_top_eV": 0.0, "rev-vdW-DF2_prefactor_over_the_top_at_300_°C_per_s": "2.2e+12", "log10_rate_constant_per_s": {"rev-vdW-DF2": [-0.8, 1.5, 3.1], "r²SCAN+rVV10": [-2.5, 0.1, 1.9], "optB88-vdW": [-1.0, 1.4, 3.0], "RPBE": [-1.7, 0.7, 2.5], "range": [1.7, 1.4, 1.2], "range_without_RPBE": [1.7, 1.4, 1.2]}}}, "in_rev-vdW-DF2": {"apart": {"CH3C(C)(CH3)NH2*": "C to 3 Ni; N to 1 Ni", "CH3C(C)CH3*": "C to 3 Ni; C to 1 Ni", "NH2*": "N to 2 Ni"}, "along_the_path": {"before": {"eV_against_the_top_on_the_structures_mesh": -0.86, "parting_C2–N11_Å": 1.51, "bonded": "C to 3 Ni; N to 1 Ni"}, "top": {"eV_against_the_top_on_the_structures_mesh": 0.0, "parting_C2–N11_Å": 2.04, "bonded": "C to 3 Ni; N to 2 Ni"}, "after": {"eV_against_the_top_on_the_structures_mesh": -1.03, "parting_C2–N11_Å": 3.64, "bonded": "C to 3 Ni; C to 1 Ni; N to 2 Ni"}}, "at_the_top": {"bonds_to_the_slab_Å": {"C1–Ni(s)": [1.83, 1.84, 1.88], "N11–Ni(s)": [2.03, 2.11]}, "own_bonds_Å": {"C1–C2": 1.44, "C2–C3": 1.51, "C2–C7": 1.51}, "bader_charge_e": -0.43, "bader_charges_e": {"C1": -0.44, "C2": 0.08, "C3": 0.02, "C7": 0.02, "N11": -0.97}, "work_function_eV": {"clean": 5.33, "with_it": 3.83}, "d_band_centre_of_the_bonded_atoms_when_clean_eV": -1.46, "moment_of_the_cell_μB": {"clean": 41.45, "with_it": 39.53}, "largest_move_of_a_slab_atom_Å": 0.14, "wavenumbers_cm-1": "456i 86 104 111 215 219 230 261 298 304 399 454 540 563 586 776 798 833 902 968 1005 1044 1178 1262 1337 1352 1406 1413 1428 1432 1460 2915 2920 2976 2978 2999 3005 3307 3414", "structure_Å": "C1 0.00 0.00 1.22; C2 -0.11 0.65 2.50; C3 1.16 0.93 3.27; H4 0.98 1.61 4.11; H5 1.94 1.33 2.61; H6 1.54 -0.02 3.68; C7 -1.32 0.32 3.34; H8 -2.23 0.29 2.73; H9 -1.43 1.03 4.18; H10 -1.18 -0.69 3.76; N11 -0.61 2.49 1.80; H12 0.04 3.09 2.33; H13 -1.52 2.50 2.26; Ni(s) 1.26 -0.70 0.09; Ni(s) -0.02 1.52 0.12; Ni(s) -1.26 -0.72 0.07; Ni(s) -1.23 3.59 0.12"}}, "run_times": ["a search for a fragment's poses with the learned potential PET-MAD (77 atoms): 389 s on 16 vCPUs (AMD EPYC).", "a search for a step's saddles with the learned potential PET-MAD (77 atoms): 1,496 s on 16 vCPUs (Intel Xeon).", "rev-vdW-DF2 search for a saddle and its ends in our DFT code, with the learned potential PET-MAD choosing the steps, 2 runs (77 atoms): 598 to 2,267 s each on 16 vCPUs (AMD EPYC, Intel Xeon).", "rev-vdW-DF2 relaxation of a slab in our DFT code (64 atoms): 78 s on 16 vCPUs (AMD EPYC).", "rev-vdW-DF2 single point on a slab in our DFT code, with a search for lower electronic states, 3 runs (64 to 77 atoms): 145 to 267 s each on 16 vCPUs (AMD EPYC, Intel Xeon).", "r²SCAN+rVV10 single point on a slab in our DFT code, with a search for lower electronic states, 2 runs (64 to 77 atoms): 550 to 2,089 s each on 16 vCPUs (Intel Xeon).", "optB88-vdW single point on a slab in our DFT code, with a search for lower electronic states, 2 runs (64 to 77 atoms): 158 to 838 s each on 16 vCPUs (AMD EPYC, Intel Xeon).", "RPBE single point on a slab in our DFT code, with a search for lower electronic states, 2 runs (64 to 77 atoms): 308 to 316 s each on 16 vCPUs (Intel Xeon).", "searches for saddles and their ends with a learned potential, and not DFT (77 atoms): 19 s on one shared H100.", "rev-vdW-DF2 force constants of an adsorbate by finite differences in our DFT code, 3 runs (77 atoms): 409 to 1,176 s each on 16 vCPUs (AMD EPYC, Intel Xeon)."]}